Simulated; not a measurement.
{"subject": "A step of wet etching: the Ge–Ge bond of GeH₃–GeH₃, attacked in water by HF₂⁻, with 3 further water molecules", "context": "The cluster is a free molecule that stands for one site of germanium, with no lattice to hold it. The etchant is met in buffered and dilute HF. Clusters and etchants are crossed systematically, so this needn't be a workable etch, and one step's rate isn't a film's etch rate.", "cluster_smiles": "[GeH3:1][GeH3:2]", "etchant_smiles": "[F-:3].F", "numbered_atoms": "1 is the centre, 2 leaves it, and 3 or an atom like it attacks. Protons on N, O, S and halogens are free to move, so the names are of the starting forms.", "total_charge": -1, "method": {"search": "A learned potential (OrbMol-v2), with a correction for the solvent that we fitted to DFT, searched at random for the complexes, intermediates and saddles, with protons passing directly or by way of the other molecules. It kept only paths on which the named etchant breaks the named bond, though a water may bind the centre too, and which leave the cluster's other bonds whole. So an attack by another of the molecules, on another bond or on a capping group may be faster. Most of that search ran on a quicker network that we taught to copy the potential, which then refined the lowest. All structures are closed shells, so no path by way of radicals, or of the solid's own electrons and holes, was searched.", "structures_and_vibrations": "B3LYP-D4 in PySCF, in a C-PCM continuum of water with SMD's radii (but at least 2 Å for metals), then converged the lowest candidates, followed each saddle downhill to both its ends by relaxations in short steps, and gave the vibrations, by differences of its forces. Its basis is def2-SVP on H to F, and def2-TZVP on heavier atoms without the main groups' f functions, with diffuse functions on N, chalcogens and halogens. Every structure, vibration and energy here is from DFT or beyond. ", "energies": "Final energies are single points by PySCF, in the def2-TZVPD basis with density fitting, in SMD's continuum of water at 25 °C, with SMD18's radii for Br and I and at least 2 Å for each metal. Elements past Kr have def2's scalar-relativistic core potentials, and there is no other relativity, no spin–orbit coupling and no counterpoise correction. The second continuum is C-PCM, with 1.2 times the van der Waals radii (1.32 Å for H, and at least 2.4 Å for metals) and no surface tensions. The values in a vacuum are on the same structures. There most ions with two or more negative charges don't bind their last electrons, which only the basis holds in. CCSD(T) is a composite estimate of its basis limit in a vacuum, with ωB97M-V's solvation energy added: Hartree–Fock in quadruple zeta, MP2's correlation extrapolated from triple and quadruple zeta (both by PySCF), and Psi4's DLPNO-CCSD(T) less its local MP2 in triple zeta, with its normal cut-offs, but for a tight one on pairs and looser ones on triples. The bases are jun-cc-pV(n+d)Z for H, B to F and Al to Cl, cc-pwCVnZ for the d block, and aug-cc-pwCVnZ less its highest diffuse shell for the heavier p block, with core potentials from Cu on. The d block's outer cores and the heavier p block's d shells are correlated, and other cores are frozen. On 14 small reactions of ours, the local approximation was 0.014 eV (0.6% of their mean size) from canonical CCSD(T) on average, and at most 0.04 eV (3%), and bound every complex a little too weakly.", "charges_and_bond_orders": "Charges, Wiberg's bond orders (both in intrinsic atomic orbitals) and frontier levels are ωB97M-V's in SMD. Atoms are numbered by their lines in that point's own structure, and angles are in degrees.", "free_energies": "A free energy adds to each method's energy the zero-point and thermal terms of a rigid rotor and harmonic oscillator, with Grimme's free-rotor entropy for soft modes, at 1 mol/L. Each state is the lowest arrangement that was found for it, with no symmetry number or entropy of conformers, so values are for one bond. Changes of conformer and of hydrogen bonds, the moves of protons away from an intermediate's centre or within the reactants' and products' complexes, and a metal's uptake of water are all taken to be fast.", "barriers_and_rates": "The barrier is the largest rise in free energy along the path, from the separate reactants, their complex, or any intermediate that is reached before that rise's top. B3LYP-D4, with estimated thermal terms, judges which minima off the path are so reached. But where such a minimum seemed deep enough to raise the barrier, and its way in lay within about 30 kJ/mol of that top, ωB97M-V at 25 °C settles it for all methods. Every method's barrier is along the path that is lowest by ωB97M-V, which needn't be its own lowest. Rates are Eyring's, with no tunnelling or recrossing. The continuum is that of pure water at 25 °C at every temperature, which is a rough stand-in for a hot or concentrated bath, and its own entropy is counted in the energy. Bringing molecules together costs a gas's entropy here, so a barrier from the separate reactants probably grows too fast with temperature, by roughly 15 kJ/mol in 100 K, and these rates give no reliable activation energy."}, "known_errors": "These calculations missed their check against measurements, in every method. On 31 measured rates of molecules in water, ωB97M-V's barriers are 13 kJ/mol (17%) off on average, which is over a hundredfold in rate. It orders 49 of 53 clearly different pairs of molecules' rates rightly, but its differences are about as far off as the measured ones are large. Against 19 etch rates of Si, Ge and their compounds, each taken as one site's barrier, it's 27 kJ/mol (30%) off, and orders only 16 of 21 clear pairs rightly, so it doesn't predict selectivities. Its 22 activation energies are 30 kJ/mol (51%) too low on average. No molecule tested an oxidation, fluoride's attack on Si, or any bond of Si or Ge but Si–O, and nothing tested HfO₂, ZrO₂, a low-k film or any III–V compound but AlN. For bonds of Ge, ωB97M-V rightly makes SiGe slower than Si in TMAH, but with a barrier 40 kJ/mol (46%) too high. That of Ge in H₂O₂ is 57 (83%) too high, which wrongly makes it slower than Si there, though it really etches far faster. In our own tests, three new searches in place of the one, with an earlier and less thorough way of following them up, moved 102 barriers by 4 kJ/mol (6%) on average, 13 of them by over 10, and by at most 26. Converging and vibrating the structures again in a triple-zeta basis on every atom moved 21 smaller cases' barriers by 1.2 kJ/mol (1.4%) on average, and by at most 4. The forces leave out the grid's response. Adding it, on a finer grid, moved 34 structures' free energies by 0.3 kJ/mol on average (0.4% of a typical barrier), and by at most 3.", "separate_reactants": {"about": "The zero of every level is the cluster alone at 1 mol/L, and the etchant together with its waters at 1 mol/L, each in the continuum. The etchant's waters are arranged as in a further search, for forms with fewer hydrogen bonds, whose softer vibrations lower the free energy. ", "cluster": {"centre": "Ge1", "centre's_charge": 0.27, "centre's_neighbours": [{"atoms": "Ge1–Ge2", "group": "GeH₃, which leaves", "length_ang": 2.433, "bond_order": 1.0, "charge": 0.27}, {"atoms": "Ge1–H3", "group": "H", "length_ang": 1.543, "bond_order": 0.97, "charge": -0.09, "angle_from_the_leaving_atom": 111}, {"atoms": "Ge1–H4", "group": "H", "length_ang": 1.543, "bond_order": 0.97, "charge": -0.09, "angle_from_the_leaving_atom": 111}, {"atoms": "Ge1–H5", "group": "H", "length_ang": 1.543, "bond_order": 0.97, "charge": -0.09, "angle_from_the_leaving_atom": 111}], "highest_filled_eV": -9.832, "lowest_empty_eV": 1.434}, "etchant_with_its_waters": {"molecules": "HF₂⁻ + 3 H₂O", "highest_filled_eV": -11.33, "imaginary_modes_counted_as_real_per_cm": ["52i"]}}, "mechanism": "direct: no adduct of the new group was found to lie on the path", "lowest_path_found": [{"point": "the reactants' complex", "molecules": "Ge₂H₆ + HF₂⁻ + 3 H₂O", "free_energy_at_25_C_kJ_per_mol": {"ωB97M-V": 38.9, "PBE0-D3(BJ)": 35.6, "r²SCAN-D4": 35.1, "LC-ωPBE-D3(BJ)": 38.7, "ωB97M-V in C-PCM": 43.8}, "energy_without_thermal_terms_by_ωB97M-V_kJ_per_mol": -21.5, "centre": "Ge1", "centre's_charge": 0.26, "centre's_neighbours": [{"atoms": "Ge1–Ge2", "group": "GeH₃, which leaves", "length_ang": 2.434, "bond_order": 1.0, "charge": 0.26}, {"atoms": "Ge1–H8", "group": "H", "length_ang": 1.544, "bond_order": 0.97, "charge": -0.09, "angle_from_the_leaving_atom": 110}, {"atoms": "Ge1–H9", "group": "H", "length_ang": 1.539, "bond_order": 0.97, "charge": -0.09, "angle_from_the_leaving_atom": 111}, {"atoms": "Ge1–H10", "group": "H", "length_ang": 1.542, "bond_order": 0.97, "charge": -0.09, "angle_from_the_leaving_atom": 111}]}, {"point": "held point 1", "what": "No lower saddle was found for this part, in which Ge1–F3 forms and Ge1–Ge2 breaks. In its place this is the structure relaxed with Ge1–Ge2 held apart, from which DFT falls to the bonded side when it's let go.", "force_left_on_that_bond_eV_per_ang": 0.07, "free_energy_at_25_C_kJ_per_mol": {"ωB97M-V": 154.9, "PBE0-D3(BJ)": 157.5, "r²SCAN-D4": 154.8, "LC-ωPBE-D3(BJ)": 174.8, "ωB97M-V in C-PCM": 150.9}, "energy_without_thermal_terms_by_ωB97M-V_kJ_per_mol": 98.0, "centre": "Ge1", "centre's_charge": 0.88, "centre's_neighbours": [{"atoms": "Ge1–Ge2", "group": "GeH₃, which leaves", "length_ang": 3.998, "bond_order": 0.04, "charge": -0.38}, {"atoms": "Ge1–F3", "group": "F", "length_ang": 1.814, "bond_order": 0.58, "charge": -0.61, "hydrogen_bonds_accepted": 0, "angle_from_the_leaving_atom": 162}, {"atoms": "Ge1–H8", "group": "H", "length_ang": 1.529, "bond_order": 0.94, "charge": -0.1, "angle_from_the_leaving_atom": 95}, {"atoms": "Ge1–H9", "group": "H", "length_ang": 1.528, "bond_order": 0.94, "charge": -0.1, "angle_from_the_leaving_atom": 65}, {"atoms": "Ge1–H10", "group": "H", "length_ang": 1.532, "bond_order": 0.94, "charge": -0.1, "angle_from_the_leaving_atom": 71}]}, {"point": "intermediate 1", "what": "an intermediate with the bond broken and a new group on the centre", "molecules": "GeH₃F + GeH₃⁻ + HF + 3 H₂O", "free_energy_at_25_C_kJ_per_mol": {"ωB97M-V": 151.9, "PBE0-D3(BJ)": 152.5, "r²SCAN-D4": 146.1, "LC-ωPBE-D3(BJ)": 175.9, "ωB97M-V in C-PCM": 149.3}, "energy_without_thermal_terms_by_ωB97M-V_kJ_per_mol": 86.5, "centre": "Ge1", "centre's_charge": 0.79, "centre's_neighbours": [{"atoms": "Ge1–Ge2", "group": "GeH₃, which leaves", "length_ang": 3.482, "bond_order": 0.09, "charge": -0.31}, {"atoms": "Ge1–F3", "group": "F", "length_ang": 1.887, "bond_order": 0.47, "charge": -0.62, "hydrogen_bonds_accepted": 1, "angle_from_the_leaving_atom": 159}, {"atoms": "Ge1–H8", "group": "H", "length_ang": 1.526, "bond_order": 0.94, "charge": -0.1, "angle_from_the_leaving_atom": 76}, {"atoms": "Ge1–H9", "group": "H", "length_ang": 1.53, "bond_order": 0.94, "charge": -0.08, "angle_from_the_leaving_atom": 102}, {"atoms": "Ge1–H10", "group": "H", "length_ang": 1.525, "bond_order": 0.94, "charge": -0.09, "angle_from_the_leaving_atom": 70}]}, {"point": "saddle 1", "what": "Between the two ends of its descents, H14 moves from F4 to Ge2.", "unstable_mode_per_cm": "624i", "that_mode_mostly_changes": ["F4–H14", "Ge2–H14"], "free_energy_at_25_C_kJ_per_mol": {"ωB97M-V": 145.7, "PBE0-D3(BJ)": 151.3, "r²SCAN-D4": 140.8, "LC-ωPBE-D3(BJ)": 162.3, "ωB97M-V in C-PCM": 146.3}, "energy_without_thermal_terms_by_ωB97M-V_kJ_per_mol": 95.9, "note": "By ωB97M-V, with the thermal terms, it lies under a neighbouring minimum, and so is no barrier from that side.", "centre": "Ge1", "centre's_charge": 0.83, "centre's_neighbours": [{"atoms": "Ge1–Ge2", "group": "GeH₃, which leaves", "length_ang": 3.576, "bond_order": 0.05, "charge": -0.11}, {"atoms": "Ge1–F3", "group": "F", "length_ang": 1.853, "bond_order": 0.53, "charge": -0.59, "hydrogen_bonds_accepted": 2, "angle_from_the_leaving_atom": 158}, {"atoms": "Ge1–H8", "group": "H", "length_ang": 1.525, "bond_order": 0.94, "charge": -0.09, "angle_from_the_leaving_atom": 69}, {"atoms": "Ge1–H9", "group": "H", "length_ang": 1.526, "bond_order": 0.95, "charge": -0.09, "angle_from_the_leaving_atom": 69}, {"atoms": "Ge1–H10", "group": "H", "length_ang": 1.529, "bond_order": 0.95, "charge": -0.08, "angle_from_the_leaving_atom": 101}], "other_changing_bonds": [{"atoms": "Ge2–H14", "length_ang": 1.875, "bond_order": 0.53}, {"atoms": "F4–H14", "length_ang": 1.142, "bond_order": 0.39}]}, {"point": "the products' complex", "molecules": "GeH₃F₂⁻ + GeH₄ + 3 H₂O", "free_energy_at_25_C_kJ_per_mol": {"ωB97M-V": 32.2, "PBE0-D3(BJ)": 50.3, "r²SCAN-D4": 36.6, "LC-ωPBE-D3(BJ)": 41.3, "ωB97M-V in C-PCM": 34.2}, "energy_without_thermal_terms_by_ωB97M-V_kJ_per_mol": -24.8, "centre": "Ge1", "centre's_charge": 0.88, "centre's_neighbours": [{"atoms": "Ge1–Ge2", "group": "GeH₄, which leaves", "length_ang": 4.152, "bond_order": 0, "charge": 0.39}, {"atoms": "Ge1–F3", "group": "F", "length_ang": 1.917, "bond_order": 0.43, "charge": -0.7, "hydrogen_bonds_accepted": 0}, {"atoms": "Ge1–F4", "group": "F", "length_ang": 2.1, "bond_order": 0.29, "charge": -0.65, "hydrogen_bonds_accepted": 2}, {"atoms": "Ge1–H8", "group": "H", "length_ang": 1.531, "bond_order": 0.93, "charge": -0.13}, {"atoms": "Ge1–H9", "group": "H", "length_ang": 1.531, "bond_order": 0.93, "charge": -0.13}, {"atoms": "Ge1–H10", "group": "H", "length_ang": 1.532, "bond_order": 0.93, "charge": -0.12}]}], "barrier": {"at_25_C_kJ_per_mol": {"ωB97M-V": 154.9, "PBE0-D3(BJ)": 157.5, "r²SCAN-D4": 154.8, "LC-ωPBE-D3(BJ)": 175.9, "ωB97M-V in C-PCM": 150.9}, "range_over_the_methods_kJ_per_mol": 25.0, "that_range_as_percent_of_ωB97M-V's_barrier": 16, "by_ωB97M-V_it_runs": "from the separate reactants to held point 1", "its_parts_by_ωB97M-V_kJ_per_mol": {"energy_in_a_vacuum": 63.9, "the_continuum": 34.2, "zero_point_energy": 3.7, "thermal_enthalpy": -1.9, "minus_T_times_entropy": 55.0}, "the_same_rise_by_the_structures'_B3LYP-D4_kJ_per_mol": 167.4}, "rates": [{"celsius": 25, "barrier_by_ωB97M-V_kJ_per_mol": 154.9, "log10_of_the_rate_per_second_with_1_mol_per_L_of_etchant": {"ωB97M-V": -14.3, "PBE0-D3(BJ)": -14.8, "r²SCAN-D4": -14.3, "LC-ωPBE-D3(BJ)": -18.0, "ωB97M-V in C-PCM": -13.6}, "log10_of_the_dilute_rate_constant_from_the_separate_reactants_by_ωB97M-V_L_per_mol_s": -14.3}, {"celsius": 80, "barrier_by_ωB97M-V_kJ_per_mol": 165.1, "log10_of_the_rate_per_second_with_1_mol_per_L_of_etchant": {"ωB97M-V": -11.6, "PBE0-D3(BJ)": -11.9, "r²SCAN-D4": -11.5, "LC-ωPBE-D3(BJ)": -14.7, "ωB97M-V in C-PCM": -11.0}}], "another_path": {"mechanism": "direct: no adduct of the new group was found to lie on the path", "points": ["the reactants' complex", {"point": "saddle 2", "what": "Between the two ends of its descents, Ge1–F3 forms, Ge1–O5 forms and Ge1–Ge2 breaks.", "unstable_mode_per_cm": "48i", "that_mode_mostly_changes": ["Ge1–O5"], "free_energy_at_25_C_kJ_per_mol": {"ωB97M-V": 155.3, "PBE0-D3(BJ)": 158.9, "r²SCAN-D4": 155.9, "LC-ωPBE-D3(BJ)": 175.0, "ωB97M-V in C-PCM": 151.4}, "energy_without_thermal_terms_by_ωB97M-V_kJ_per_mol": 99.4, "centre": "Ge1", "centre's_charge": 0.88, "centre's_neighbours": [{"atoms": "Ge1–Ge2", "group": "GeH₃, which leaves", "length_ang": 4.111, "bond_order": 0, "charge": -0.39}, {"atoms": "Ge1–F3", "group": "F", "length_ang": 1.816, "bond_order": 0.58, "charge": -0.62, "hydrogen_bonds_accepted": 0, "angle_from_the_leaving_atom": 132}, {"atoms": "Ge1–O5", "group": "OH₂", "length_ang": 3.282, "bond_order": 0.03, "charge": -0.77, "hydrogen_bonds_accepted": 1, "angle_from_the_leaving_atom": 53}, {"atoms": "Ge1–H8", "group": "H", "length_ang": 1.528, "bond_order": 0.94, "charge": -0.1, "angle_from_the_leaving_atom": 55}, {"atoms": "Ge1–H9", "group": "H", "length_ang": 1.53, "bond_order": 0.94, "charge": -0.1, "angle_from_the_leaving_atom": 63}, {"atoms": "Ge1–H10", "group": "H", "length_ang": 1.53, "bond_order": 0.94, "charge": -0.1, "angle_from_the_leaving_atom": 125}]}, {"point": "intermediate 2", "what": "an intermediate with the bond broken and a new group on the centre", "molecules": "GeH₅OF + GeH₃⁻ + HF + 2 H₂O", "free_energy_at_25_C_kJ_per_mol": {"ωB97M-V": 148.5, "PBE0-D3(BJ)": 154.3, "r²SCAN-D4": 145.1, "LC-ωPBE-D3(BJ)": 172.9, "ωB97M-V in C-PCM": 144.9}, "energy_without_thermal_terms_by_ωB97M-V_kJ_per_mol": 84.2, "centre": "Ge1", "centre's_charge": 0.84, "centre's_neighbours": [{"atoms": "Ge1–Ge2", "group": "GeH₃, which leaves", "length_ang": 4.54, "bond_order": 0, "charge": -0.39}, {"atoms": "Ge1–F3", "group": "F", "length_ang": 1.894, "bond_order": 0.46, "charge": -0.63, "hydrogen_bonds_accepted": 1, "angle_from_the_leaving_atom": 83}, {"atoms": "Ge1–O7", "group": "OH₂", "length_ang": 2.387, "bond_order": 0.21, "charge": -0.75, "hydrogen_bonds_accepted": 0, "angle_from_the_leaving_atom": 90}, {"atoms": "Ge1–H8", "group": "H", "length_ang": 1.524, "bond_order": 0.94, "charge": -0.1, "angle_from_the_leaving_atom": 18}, {"atoms": "Ge1–H9", "group": "H", "length_ang": 1.525, "bond_order": 0.94, "charge": -0.1, "angle_from_the_leaving_atom": 108}, {"atoms": "Ge1–H10", "group": "H", "length_ang": 1.529, "bond_order": 0.94, "charge": -0.09, "angle_from_the_leaving_atom": 134}]}, {"point": "held point 2", "what": "No lower saddle was found for this part, in which Ge1–O7 breaks. In its place this is the structure relaxed with Ge1–O7 held apart, from which DFT falls to the bonded side when it's let go.", "force_left_on_that_bond_eV_per_ang": 0.04, "free_energy_at_25_C_kJ_per_mol": {"ωB97M-V": 153.3, "PBE0-D3(BJ)": 157.4, "r²SCAN-D4": 151.3, "LC-ωPBE-D3(BJ)": 174.9, "ωB97M-V in C-PCM": 155.8}, "energy_without_thermal_terms_by_ωB97M-V_kJ_per_mol": 96.7, "centre": "Ge1", "centre's_charge": 0.88, "centre's_neighbours": [{"atoms": "Ge1–Ge2", "group": "GeH₃, which leaves", "length_ang": 4.524, "bond_order": 0, "charge": -0.38}, {"atoms": "Ge1–F3", "group": "F", "length_ang": 1.827, "bond_order": 0.56, "charge": -0.59, "hydrogen_bonds_accepted": 1, "angle_from_the_leaving_atom": 78}, {"atoms": "Ge1–O7", "group": "OH₂", "length_ang": 3.459, "bond_order": 0, "charge": -0.84, "hydrogen_bonds_accepted": 0, "angle_from_the_leaving_atom": 85}, {"atoms": "Ge1–H8", "group": "H", "length_ang": 1.527, "bond_order": 0.94, "charge": -0.09, "angle_from_the_leaving_atom": 30}, {"atoms": "Ge1–H9", "group": "H", "length_ang": 1.527, "bond_order": 0.95, "charge": -0.09, "angle_from_the_leaving_atom": 106}, {"atoms": "Ge1–H10", "group": "H", "length_ang": 1.531, "bond_order": 0.95, "charge": -0.08, "angle_from_the_leaving_atom": 137}]}, "intermediate 1", "saddle 1", "the products' complex"], "barrier_at_25_C_kJ_per_mol": {"ωB97M-V": 155.3, "PBE0-D3(BJ)": 158.9, "r²SCAN-D4": 155.9, "LC-ωPBE-D3(BJ)": 175.9, "ωB97M-V in C-PCM": 155.8}}, "net_reaction": {"about": "That bond's reaction with the neutral reagent, between separate molecules in the continuum with no explicit water, each at 1 mol/L but for water, which is pure. Against eight measured equilibria, ωB97M-V's net reactions are 28 kJ/mol (109%) too favourable for the four in which HF replaces a borate's OH, and 6 (47%) off on average for the rest. Against the NBS tables (Wagman et al., J. Phys. Chem. Ref. Data 11, Suppl. 2, 1982), ωB97M-V in SMD hydrates a lone HF 14 kJ/mol (43%) too weakly, and a water 4 kJ/mol (16%) too strongly, which by itself makes the side with HF too high.", "smiles": "F + [GeH3][GeH3] >> [F][GeH3] + [GeH4]", "free_energy_at_25_C_kJ_per_mol": {"ωB97M-V": -28.0, "PBE0-D3(BJ)": -13.9, "r²SCAN-D4": -25.4, "LC-ωPBE-D3(BJ)": -24.0, "CCSD(T)": -18.4, "ωB97M-V in C-PCM": -23.3}, "energy_without_thermal_terms_by_ωB97M-V_kJ_per_mol": -20.4}, "other_saddles_or_held_points": {"about": "These are the structures' own B3LYP-D4 energies, with no thermal terms, above the reactants' complex. None is on the paths above.", "list": [{"between": ["the reactants' complex", "the products' complex"], "is_a_saddle": true, "energy_kJ_per_mol": 133.5, "changing_bonds_ang": ["Ge–Ge 3.06", "Ge–F 1.91", "Ge–H 2.16", "F–H 1.00"]}, {"between": ["the products' complex", "intermediate 2"], "is_a_saddle": true, "energy_kJ_per_mol": 171.0, "changing_bonds_ang": ["Ge–H 4.83", "F–H 0.94"]}]}, "starts_in_the_search": 9481, "doubts": ["Some of these results are doubtful; see the notes after them."], "series": ["Ge–GeH₃, with H or GeH₃ on the centre, in which what changes is the number of GeH₃ groups on the centre", "Ge–GeH₃, with H or OH on the centre, in which what changes is the number of OH groups on the centre", "Ge–GeH₃, with H or F on the centre, in which what changes is the number of F groups on the centre", "MH₃–M′H₃, in which what changes is the elements M and M′", "GeH₃–GeH₃ with each etchant"], "structures_ang": {"the separate cluster": ["Ge -0.333 -0.964 0.664", "Ge 0.333 0.964 -0.664", "H 0.904 -1.778 1.098", "H -1.261 -1.890 -0.148", "H -1.086 -0.516 1.933", "H -0.903 1.782 -1.091", "H 1.267 1.886 0.146", "H 1.079 0.516 -1.937"], "the reactants' complex": ["Ge 2.011 0.632 0.135", "Ge 0.838 2.106 1.678", "F -0.305 -1.850 -2.918", "F -1.570 0.038 -2.673", "O -1.001 -1.315 1.363", "O 0.201 -3.030 -0.501", "O -2.171 0.633 -0.174", "H 3.216 1.368 -0.490", "H 1.082 0.177 -1.003", "H 2.540 -0.617 0.869", "H 1.828 3.031 2.416", "H 0.062 1.293 2.735", "H -0.175 2.989 0.918", "H -0.919 -0.926 -2.802", "H -0.346 -0.875 1.926", "H -1.405 -0.582 0.833", "H 0.028 -2.603 -1.368", "H -0.196 -2.419 0.159", "H -1.788 1.503 0.017", "H -1.930 0.446 -1.118"], "held point 1": ["Ge 0.155 2.345 0.279", "Ge -2.490 -0.483 -0.712", "F 1.045 3.617 1.217", "F 3.310 0.666 0.861", "O 0.008 -1.839 1.767", "O 1.986 -1.172 0.001", "O 0.557 -0.500 -2.222", "H 1.023 2.152 -0.965", "H 0.112 1.154 1.236", "H -1.207 2.993 0.009", "H -2.419 -1.280 0.686", "H -3.647 -1.418 -1.303", "H -3.492 0.627 -0.147", "H 2.740 -0.094 0.499", "H -0.037 -2.791 1.947", "H -0.849 -1.627 1.343", "H 1.498 -0.913 -0.826", "H 1.280 -1.427 0.647", "H 0.786 0.407 -2.483", "H -0.357 -0.418 -1.834"], "intermediate 1": ["Ge 1.229 -1.402 -0.040", "Ge 0.187 -0.061 -3.080", "F 1.473 -1.559 1.825", "F 0.642 2.374 1.475", "O -0.058 0.465 2.767", "O -1.275 1.781 -0.527", "O -2.304 0.033 1.321", "H -0.274 -1.663 -0.069", "H 2.158 -2.531 -0.488", "H 1.728 0.033 -0.181", "H -0.309 -1.155 -4.142", "H 0.926 -1.203 -2.169", "H 1.543 0.258 -3.873", "H 0.374 1.557 2.045", "H 0.540 -0.289 2.557", "H -0.920 0.232 2.325", "H -0.878 1.314 -1.303", "H -0.515 2.060 0.021", "H -2.268 -0.864 0.954", "H -2.000 0.620 0.582"], "saddle 1": ["Ge 1.229 0.698 -0.824", "Ge -0.817 3.204 0.701", "F 1.766 -1.003 -1.320", "F -2.107 0.598 1.504", "O 1.363 -2.516 1.021", "O -0.760 -2.301 -2.003", "O -1.370 -1.895 0.687", "H -0.145 0.770 -1.484", "H 1.257 0.569 0.696", "H 2.327 1.559 -1.450", "H 0.511 3.005 -0.157", "H -0.241 4.203 1.776", "H -1.547 4.225 -0.252", "H -1.638 1.597 1.211", "H 1.460 -3.471 0.890", "H 1.636 -2.118 0.172", "H 0.148 -1.952 -1.996", "H -1.069 -2.132 -1.082", "H -1.567 -0.975 0.971", "H -0.436 -2.065 0.939"], "the products' complex": ["Ge -1.123 -0.646 2.135", "Ge 1.110 2.262 0.186", "F -1.437 0.265 3.792", "F -0.782 -1.643 0.319", "O 1.708 -1.597 -0.571", "O -1.816 -0.492 -1.825", "O 0.731 -0.658 -3.055", "H 0.379 -0.345 2.146", "H -2.073 0.263 1.350", "H -1.628 -1.990 2.670", "H 1.634 3.464 -0.621", "H 0.545 2.755 1.530", "H 2.270 1.286 0.451", "H -1.471 -0.914 -0.997", "H 0.795 -1.624 -0.189", "H 2.131 -0.840 -0.138", "H -1.969 0.433 -1.581", "H -0.195 -0.545 -2.744", "H 0.004 1.552 -0.609", "H 1.187 -0.985 -2.249"], "saddle 2": ["Ge 0.075 1.889 1.126", "Ge -2.614 -0.703 -0.593", "F 0.316 3.680 0.951", "F 3.722 0.360 0.500", "O -0.222 -1.330 1.695", "O 1.955 -1.239 0.062", "O 0.750 -0.769 -2.346", "H 0.146 1.382 -0.314", "H -1.305 1.782 1.779", "H 1.239 1.466 2.024", "H -3.268 0.757 -0.674", "H -3.908 -1.457 -1.162", "H -1.929 -0.581 -2.048", "H 2.965 -0.294 0.324", "H -0.432 -0.904 2.541", "H -1.017 -1.175 1.111", "H 1.527 -1.056 -0.814", "H 1.216 -1.209 0.721", "H 0.998 0.102 -2.695", "H -0.215 -0.701 -2.188"], "intermediate 2": ["Ge 1.915 -0.672 0.375", "Ge -2.222 0.776 1.558", "F 2.475 0.932 1.211", "F 0.041 1.636 -1.963", "O -1.063 -0.940 -1.721", "O 0.378 2.461 0.281", "O 0.937 -2.534 -0.754", "H 0.500 -0.637 0.939", "H 2.196 -0.202 -1.049", "H 2.914 -1.645 1.002", "H -2.099 -0.240 2.789", "H -2.600 -0.384 0.506", "H -3.752 1.149 1.855", "H 0.212 1.989 -1.010", "H -1.637 -0.801 -0.943", "H -0.647 -0.064 -1.858", "H 1.175 2.043 0.680", "H -0.399 2.057 0.775", "H 1.490 -2.868 -1.479", "H 0.185 -2.056 -1.193"], "held point 2": ["Ge 2.094 -0.578 0.568", "Ge -2.119 0.779 1.501", "F 2.366 1.094 1.252", "F 0.273 1.709 -2.103", "O -0.989 -0.756 -1.775", "O 0.315 2.586 0.136", "O 0.559 -3.020 -1.340", "H 0.667 -0.896 1.009", "H 2.294 -0.362 -0.930", "H 3.183 -1.413 1.247", "H -1.794 -0.176 2.742", "H -2.492 -0.441 0.521", "H -3.639 1.044 1.927", "H 0.305 2.094 -1.143", "H -1.511 -0.600 -0.964", "H -0.512 0.087 -1.920", "H 1.103 2.215 0.587", "H -0.464 2.144 0.600", "H 0.027 -2.199 -1.472", "H 0.334 -3.311 -0.444"]}, "notes_on_the_results": {"doubts": ["The highest point of the climb is held point 1, and no saddle, so the barrier is only a rough one."]}, "run_times": ["search by a learned potential (OrbMol-v2) plus a model of solvation, 2 runs (12 to 20 atoms): 333 to 1,062 s each on 16 vCPUs (AMD EPYC).", "convergence of saddles, with the descents to their ends, by B3LYP-D4 in C-PCM water, in PySCF, 6 runs (20 atoms): 258 to 756 s each on 8 vCPUs (AMD EPYC, Intel Xeon).", "relaxation of the lowest candidates by B3LYP-D4 in C-PCM water, in PySCF, 4 runs (20 atoms): 329 to 438 s each on 8 vCPUs (AMD EPYC).", "vibrations by B3LYP-D4 in C-PCM water, in PySCF, 8 runs (20 atoms): 298 to 400 s each on 16 vCPUs (AMD EPYC, Intel Xeon).", "search by a learned potential (OrbMol-v2) plus a model of solvation, 4 runs (2 to 8 atoms): 11 to 21 s each on 4 vCPUs (AMD EPYC).", "relaxation of the lowest candidates by B3LYP-D4 in C-PCM water, in PySCF, 5 runs (2 to 12 atoms): 12 to 105 s each on 4 vCPUs (AMD EPYC).", "vibrations by B3LYP-D4 in C-PCM water, in PySCF, 5 runs (2 to 12 atoms): 7 to 189 s each on 4 vCPUs (AMD EPYC).", "def2-TZVPD single points in PySCF, in four functionals in SMD water, and in ωB97M-V also in C-PCM and a vacuum, 13 runs (2 to 20 atoms): 11 to 408 s each on 4 vCPUs (AMD EPYC, Intel Xeon)."]}